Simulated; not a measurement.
{"formula": "Ba3Mg2Ag2Au4", "space_group": "P-3m1", "property": "optical response and colour of a metal", "method": {"name": "r²SCAN", "program": "dft", "known_error": "In our tests on 21 metals, its reflectance near 633 nm missed the measured one by 4 percentage points in the median, but by 19 to 28 in copper, TiN and AuAl₂, and in an earlier test by 38 in VN."}, "notes": ["The spectrum is that of independent particles, without local fields or spin–orbit coupling. The free electrons' damping isn't calculated, but taken as 0.1 eV. The transitions between bands are smeared by 0.1 eV, and their lifetimes, which would smooth peaks and dips, are left out.", "A reflectance is a flat surface's at normal incidence, and the colour is that of its mirror reflection in daylight. They and ε are means over polarisations. The film is free-standing and has that mean ε, and the sunlight is AM1.5G. The sphere is far smaller than the wavelength, and a value for a range is a mean over photon energy.", "r²SCAN puts the filled d bands of Au too high, so any transitions from them begin too low, in a true metal by some tenths of an eV.", "The lowest plasmon is taken as the first energy at which ε₁ rises through zero with an ε₂ under 2, or under 5 if that zero is sharp. The strongest peak of energy loss can lie far higher."], "values": {"unscreened_plasma_energy_of_free_electrons_eV": 3.62, "least_unscreened_plasma_energy_over_polarisations_eV": 2.73, "polarisation_of_plasmon_and_onset": "across c", "lowest_plasmon_eV": 7.5, "interband_onset_eV": null, "reflectance_percent": {"450 nm": 66, "550 nm": 63, "633 nm": 62, "650 nm": 62}, "permittivity_at_633_nm": {"ε1": -8.1, "ε2": 17}, "interband_ε2": {"0.5 eV": 44, "0.75 eV": 25, "1 eV": 27, "1.25 eV": 22, "1.5 eV": 21, "2 eV": 16, "3 eV": 3.1, "5 eV": 4.4}, "plasmonic_quality_−ε1/ε2_at_633_nm": 0.47, "colour_CIELAB": {"L*": 83, "a*": 1, "b*": -1, "C*": 2}, "sunlight_absorbed_by_an_opaque_piece_percent": 39, "daylight_through_a_10_nm_film_percent": 32, "width_of_hyperbolic_range_eV": 0.0, "absorption_of_a_small_sphere_in_water_um2_per_um3": {"400 to 700 nm": 34, "700 to 1350 nm": 6.3}, "mean_interband_ε2_from_800_to_2500_nm": 26}, "structure": {"cell": {"a": 4.759, "c": 16.134}, "sites": [["Ba", "1a", 0, 0, 0], ["Ba", "2c", 0, 0, 0.2713], ["Mg", "2d", "1/3", "2/3", 0.4393], ["Ag", "2d", "1/3", "2/3", 0.8643], ["Au", "2d", "1/3", "2/3", 0.134], ["Au", "2d", "1/3", "2/3", 0.605]], "relaxed_in": "r²SCAN", "starting_structure": "a calculated one from the Alexandria database"}, "ground_state": {"method": "r²SCAN", "program": "dft", "energy_above_hull_meV_per_atom": 56, "magnetic_order": "none"}, "notes_on_the_results": {"notes": ["The free electrons' plasma energy is 3.62 eV (4.0 across c and 2.7 along c). The plasmon is given for light polarised across c, where the crystal conducts best. That polarisation's ε₁ first rises through zero at 3.83 eV, but with an ε₂ of 3.4 that is too damped to count as a plasmon. With such a loss a zero counts only if its width is under a fifth of its energy, and this one's width is more than that energy. The lowest zero that is sharp, or has little loss, is the plasmon at 7.50 eV. By axis, the lowest plasmons are: 7.50 eV (a zero at 3.83 eV is too damped) across c and none under 8 eV (a zero at 0.72 eV is too damped) along c.", "Up to 8 eV, the mean ε₂ of the transitions between bands has a local peak of 4.8 at 5.5 eV. For light polarised across c, the ε₂ of the transitions between bands is already over 1 at 0.3 eV, the lowest energy that is looked at, so no onset is given. A clear window, in which it stays under 1 just above the plasmon, is looked for only where the plasmon lies under 5 eV.", "At 633 nm, depending on the polarisation, it reflects 65% across c and 57% along c, a contrast of 7 points by the unrounded values.", "Between 0.5 and 5 eV, a small sphere of it in water absorbs with its most prominent peak at 3.12 eV, where its cross-section for each volume is 111 μm² per μm³ and ε is −3.6 + 2.8i for the polarisation that absorbs most. The sphere's plasmon needs ε₁ near −3.5 and a small ε₂.", "From 7.50 eV to 8 eV, the highest that is looked at, ε₁ is negative for one polarisation and positive for another, and that is the widest of several such stretches. But to count as hyperbolic it has to be larger in size than ε₂ in both, and no such range is 0.05 eV wide. Within that stretch it comes nearest at 7.86 eV, where ε is 0.17 + 1.4i across c and −0.19 + 1.5i along c."]}, "run_times": {"this_property": ["r²SCAN single point with independent-particle optics (11 atoms, 225 k-points, 185 bands, k·p interpolation between the k-points): 1.9 min on 4 vCPUs (AMD EPYC)."]}}